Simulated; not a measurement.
{"formula": "C2H4O2N2", "space_group": "P2_1/c", "property": "spin–orbit splittings at the band edges", "method": {"name": "r²SCAN with spin–orbit coupling", "program": "dft", "known_error": "In our tests on 11 semiconductors with no atom heavier than tellurium, r²SCAN's split-off energies were typically 5% under the measured ones (in Carrier and Wei, arXiv:cond-mat/0403409), while its gaps are usually too narrow, and its spin splittings have had only one test against measurement (Sakano et al., arXiv:1205.3005)."}, "notes": ["The bands, and so the gap, were made self-consistent with spin–orbit coupling, with no atom moved.", "The crystal has an inversion, which with time reversal keeps every level twofold, so no band's spins are split.", "Coordinates of k are in the reciprocal axes of the conventional cell.", "The remaining notes are on the crystal's structure and ground state.", "In a crystal of molecules, the gap in r²SCAN+rVV10 was typically 35 to 45% narrower than by G₀W₀ in our tests."], "caution": "The crystal's structure or ground state is in some doubt; see the notes after the results.", "values": {"r²SCAN_gap_without_the_coupling_eV": 3.84, "r²SCAN_gap_with_the_coupling_eV": 3.84, "valence_top_at": "zone-boundary point k = (0.5, 0, 0)", "conduction_bottom_at": "zone-boundary point k = (0.5, 0, 0)", "valence_spin_splitting_meV": 0, "valence_spin_splitting_coefficient_α_eV_Å": 0, "conduction_spin_splitting_meV": 0, "conduction_spin_splitting_coefficient_α_eV_Å": 0}, "structure": {"cell": {"a": 3.384, "b": 6.15, "c": 8.778, "beta": 110.59}, "sites": [["C", "4e", 0.1071, 0.2217, 0.1381], ["H", "4e", 0.0212, 0.6131, 0.8718], ["H", "4e", 0.2927, 0.6698, 0.5996], ["O", "4e", 0.3834, 0.1506, 0.2623], ["N", "4e", 0.0645, 0.6052, 0.4967]], "relaxed_in": "r²SCAN+rVV10", "starting_structure": "a measured one from the Crystallography Open Database"}, "ground_state": {"method": "r²SCAN+rVV10", "program": "dft", "energy_above_hull_meV_per_atom": 232, "magnetic_order": "none"}, "notes_on_the_results": {"notes": ["Without the coupling, neither edge is a threefold level that lies clear of the other bands, so no split-off energy is given.", "The remaining notes are on the crystal's structure and ground state.", "Learned potentials relaxed some other structures of this formula and put them higher, and DFT didn't calculate them, so one may still be lower."]}, "run_times": {"this_property": ["r²SCAN single point (20 atoms, 60 k-points): 7 s on 4 vCPUs (AMD EPYC).", "r²SCAN single point (20 atoms, 216 k-points): 7 s on 16 vCPUs (AMD EPYC).", "r²SCAN single point with band energies (20 atoms, 60 k-points, bands at 126 k-points): 6 s on 16 vCPUs (AMD EPYC).", "r²SCAN single point with band energies (20 atoms, 60 k-points, bands at 5 k-points): 8 s on 4 vCPUs (AMD EPYC).", "r²SCAN+SOC single point with band energies (20 atoms, 60 k-points, with a search for the band edges over many further k-points): 7 s on 16 vCPUs (Intel Xeon).", "Together these used 6.3 vCPU-minutes."]}}